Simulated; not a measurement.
{"material": "amorphous SiO₂/largely crystalline HfO₂ with an oxide layer of 50% Yb and 50% Zr, at 3.6×10¹⁴ cations/cm²", "family": "thinner and thicker dipole layers between amorphous silica and largely crystalline hafnia", "design": {"dopant": "Zr", "codopant": "Yb", "share": 50, "cations": 4}, "added_cations_1e14_per_cm2": {"Yb": 1.81, "Zr": 1.81}, "method": "Learned potentials made this structure. NEP89 quenched the two films, and PET-MAD relaxed them, and then, with every mass set to 25 u, melted the middle of the stack at 5000 K, held it at 3200 K for 4.5 ps, cooled it to 1400 K in 9 ps and then to 100 K, and relaxed it. r²SCAN in VASP at 420 eV (PAW, Γ point, dipole correction) then relaxed it for up to 12 steps, towards 0.12 eV/Å. Atoms tagged 0 stayed where the potentials put them, and those tagged 2 moved as one body. A threshold shift is the vacuum step of a blank, which is the same stack with a layer of HfO₂, less this stack's. The learned potential is poor for open 4f shells, so it melted Lu in place of Yb, and only the DFT relaxation tells the two apart. There Yb is trivalent, with its 4f electrons held in the core, so their levels are left out of the gap. Our DFT code has no PAW file of Eu, Gd or Yb with 4f in the core, so VASP calculated these cells. The undoped ones are our DFT code's. The blank's layer has as many cations as this one. What HSE06 adds to the blank is taken from a blank with eight. No cell was tested for whether bonds still join the silica to the hafnia.", "check_against_measurements": "At this dose the method failed its check. With La, Al and Y, mean shifts from the blank were 0.165 V off, where predicting no shift gives 0.166, though the three came out in the measured order. From the stack with no layer, which wasn't the check's zero, they were 0.05 V off. The measured values were interpolated or scaled from other doses, and the other elements and quantities are unchecked at this one. No measured shift was compared for Yb. No measured shift was compared for Zr.", "limits": "There is no silicon channel, gate metal or fixed charge, and the layer was put at the interface by hand. The potentials have no explicit long-range electrostatics. PET-MAD's energies favour large dipoles more than r²SCAN's do, so it probably exaggerates differences between layers. The slab's free faces can set its gap. The melt's height is fixed by an assumed volume for each oxide, which the added thickness mostly repeats.", "note": "This is one small glass. Its step scatters from glass to glass by 0.6 to 1.2 V, depending on the layer, so only the mean of many is a prediction. A state's shares are of its weight inside VASP's PAW spheres, and another division would give other shares.", "zero_of_the_shifts": "The blank only adds HfO₂ to HfO₂, which should shift nothing, yet its vacuum step lies 0.21 ± 0.05 V from that of the stack with no layer, for an unknown cause. So the zero of these shifts is unsure by about that much, and those from the blank were mostly more negative than the measured ones. This layer's mean shift is negative from the blank and positive from the stack with no layer, so the calculation doesn't show which way it moves a threshold.", "threshold_shift_of_all_cells_V": {"mean": -0.121, "standard_error": 0.069, "cells": 128, "mean_from_the_stack_with_no_layer": 0.092}, "r2SCAN": {"vacuum_step_hafnia_less_silica_eV": 0.291, "slab_gap_eV": 4.345, "highest_filled_state_shares": {"Si": 0.0, "O": 0.92, "Hf": 0.08, "Zr": 0.0, "Yb": 0.0}, "lowest_empty_state_shares": {"Si": 0.01, "O": 0.14, "Hf": 0.75, "Zr": 0.08, "Yb": 0.03}, "threshold_shift_V": -0.79, "largest_force_left_eV_per_angstrom": 0.119, "dopants": {"Yb": {"effective_coordination_number": 6.14, "oxygen_bond_angstrom": 2.242, "share_of_its_oxygens_on_Si": 0.58, "share_of_its_oxygens_on_Hf": 0.67}, "Zr": {"effective_coordination_number": 4.41, "oxygen_bond_angstrom": 2.009, "share_of_its_oxygens_on_Si": 0.5, "share_of_its_oxygens_on_Hf": 0.38}}, "Si_O_Si_bridges": 41, "oxygens_on_one_Si": 15, "O_O_bonds": 0}, "structure_from_the_learned_potentials": {"cell_angstrom": [10.5, 10.5, 29.0], "elements": "Si O O Si Si Si Si O O Si Si O Si O O O O O O Si O O Si O O O O Si O Si O Si O O O O O O Si O O O Si O Si O Si Si O Si O Si Si O O Si O O O O O O O Si O Si O O O O O O O O O O Hf O O O O O O Hf Hf O Hf Hf Hf Hf O Hf O O Hf Hf Hf O O O O O O Hf Hf O O O O O O O Hf O O Hf O O O O O Hf O Hf O O O O O O O Hf O Hf O Hf Hf O O O Hf O Hf Hf O O Zr Yb O O Zr O O O Yb", "tags": "11100111110010101000110110011010100010101011100001110010100110110111010111121121121111111211121121112122112111212211122121112212122112112111221111111111111", "positions_angstrom": [[10.258, 0.542, 11.363], [1.794, 5.348, 11.33], [5.56, 8.473, 11.685], [3.596, 3.694, 6.751], [5.059, 10.08, 8.571], [8.885, 3.34, 11.871], [2.02, 5.153, 12.906], [0.249, 7.742, 12.367], [10.422, 1.347, 14.35], [1.758, 8.083, 12.888], [6.963, 6.134, 8.339], [6.933, 4.547, 8.629], [9.307, 8.443, 12.688], [4.485, 0.013, 5.361], [7.758, 6.138, 14.927], [4.47, 0.942, 7.875], [3.168, 4.1, 16.355], [0.477, 1.61, 8.018], [4.698, 9.013, 7.424], [1.615, 8.083, 7.21], [3.505, 4.658, 13.298], [10.418, 5.961, 9.435], [4.222, 6.594, 6.704], [10.058, 4.181, 11.199], [7.522, 3.581, 11.0], [10.227, 4.294, 7.36], [6.672, 10.283, 8.738], [4.17, 9.255, 11.41], [2.617, 2.088, 13.388], [5.058, 1.201, 6.358], [8.61, 3.859, 13.353], [3.952, 9.093, 5.96], [10.01, 10.497, 9.865], [4.401, 7.62, 5.424], [2.312, 8.982, 6.001], [0.42, 6.954, 7.138], [2.187, 6.658, 13.597], [8.428, 6.353, 7.636], [4.272, 3.199, 9.824], [5.656, 6.439, 7.447], [9.615, 10.034, 12.488], [4.059, 3.789, 8.299], [2.8, 1.336, 11.981], [4.598, 4.418, 10.82], [7.062, 3.184, 9.476], [4.502, 2.638, 5.907], [7.608, 0.792, 7.839], [0.862, 3.185, 7.835], [8.03, 2.126, 8.71], [6.709, 7.341, 11.296], [5.989, 1.888, 16.228], [0.68, 4.824, 10.285], [9.959, 5.845, 7.877], [2.048, 3.235, 6.735], [8.168, 7.948, 11.694], [10.395, 0.1, 8.272], [6.792, 7.014, 9.705], [1.39, 3.783, 9.262], [3.802, 5.15, 6.103], [4.216, 9.709, 9.873], [2.836, 8.364, 11.705], [8.996, 0.065, 7.41], [3.079, 9.522, 17.527], [6.691, 5.204, 15.895], [0.916, 9.347, 8.011], [4.143, 4.053, 17.645], [5.682, 2.386, 9.686], [3.964, 0.143, 12.283], [6.688, 1.162, 6.523], [0.88, 4.444, 13.813], [2.917, 7.122, 7.619], [6.43, 6.07, 12.21], [3.463, 7.79, 20.046], [0.793, 8.896, 18.685], [6.656, 8.184, 19.676], [6.844, 0.278, 23.639], [7.529, 2.475, 17.502], [8.921, 8.426, 14.253], [8.774, 6.054, 21.999], [0.785, 6.355, 18.662], [6.368, 1.189, 18.607], [10.038, 4.014, 21.258], [7.166, 10.306, 14.577], [9.226, 10.418, 14.974], [9.429, 4.933, 14.862], [2.649, 7.217, 16.473], [3.19, 9.037, 15.546], [6.735, 5.496, 18.855], [0.262, 2.411, 20.303], [5.372, 5.854, 22.508], [10.389, 9.433, 16.386], [5.744, 2.139, 20.499], [5.822, 2.48, 13.162], [3.685, 9.445, 22.467], [7.166, 9.719, 18.639], [10.408, 6.005, 20.676], [7.711, 7.632, 21.293], [1.22, 0.822, 19.442], [8.065, 8.498, 17.219], [5.736, 9.648, 17.185], [6.756, 4.855, 23.483], [1.357, 0.676, 11.576], [0.476, 7.555, 21.763], [5.604, 9.896, 22.448], [2.452, 7.739, 18.403], [9.297, 7.668, 19.819], [7.518, 2.72, 21.549], [6.42, 5.96, 20.749], [6.406, 6.465, 16.964], [4.101, 2.729, 18.616], [2.096, 2.517, 21.384], [3.886, 5.251, 18.747], [2.848, 0.589, 21.211], [6.17, 7.925, 22.619], [9.583, 2.632, 18.508], [9.835, 7.754, 17.681], [5.725, 4.266, 17.178], [6.49, 0.31, 20.832], [4.73, 4.141, 21.486], [9.344, 1.823, 11.655], [3.618, 6.586, 23.011], [3.001, 4.171, 20.395], [1.329, 3.804, 19.091], [4.448, 0.632, 17.654], [8.653, 9.311, 21.91], [9.997, 0.846, 21.354], [1.55, 1.391, 16.624], [9.009, 2.441, 23.588], [1.839, 9.162, 14.066], [1.945, 5.68, 20.976], [4.565, 1.332, 22.035], [10.427, 4.541, 17.844], [8.773, 5.441, 18.724], [8.286, 0.97, 22.469], [4.035, 0.435, 19.629], [10.29, 9.418, 20.647], [8.411, 4.097, 22.684], [3.962, 0.408, 15.475], [9.109, 10.247, 19.043], [6.868, 3.554, 19.216], [2.568, 7.713, 21.766], [1.563, 9.644, 21.515], [0.159, 0.477, 17.762], [1.378, 2.451, 14.989], [10.104, 6.184, 16.391], [7.951, 4.101, 16.209], [5.626, 1.081, 14.502], [6.822, 8.153, 15.506], [4.693, 7.94, 14.877], [3.268, 2.193, 10.666], [5.483, 4.361, 12.613], [8.753, 1.005, 16.656], [5.578, 4.946, 14.73], [0.031, 3.657, 16.044], [3.705, 5.875, 15.161]]}, "structure_after_r2SCAN": {"cell_angstrom": [10.5, 10.5, 29.0], "elements": "Si O O Si Si Si Si O O Si Si O Si O O O O O O Si O O Si O O O O Si O Si O Si O O O O O O Si O O O Si O Si O Si Si O Si O Si Si O O Si O O O O O O O Si O Si O O O O O O O O O O Hf O O O O O O Hf Hf O Hf Hf Hf Hf O Hf O O Hf Hf Hf O O O O O O Hf Hf O O O O O O O Hf O O Hf O O O O O Hf O Hf O O O O O O O Hf O Hf O Hf Hf O O O Hf O Hf Hf O O Zr Yb O O Zr O O O Yb", "tags": "11100111110010101000110110011010100010101011100001110010100110110111010111121121121111111211121121112122112111212211122121112212122112112111221111111111111", "positions_angstrom": [[10.373, 0.556, 11.335], [1.919, 5.359, 11.276], [5.765, 8.561, 11.649], [3.596, 3.694, 6.751], [5.059, 10.08, 8.571], [8.996, 3.377, 11.868], [2.179, 5.155, 12.852], [0.446, 7.83, 12.231], [10.587, 1.32, 14.259], [1.929, 8.085, 12.852], [6.963, 6.134, 8.339], [6.933, 4.547, 8.629], [9.484, 8.455, 12.615], [4.485, 0.013, 5.361], [7.987, 6.142, 14.87], [4.47, 0.942, 7.875], [3.448, 4.223, 16.314], [0.477, 1.61, 8.018], [4.698, 9.013, 7.424], [1.615, 8.083, 7.21], [3.676, 4.699, 13.252], [10.48, 5.999, 9.41], [4.222, 6.594, 6.704], [10.089, 4.347, 11.23], [7.608, 3.57, 11.001], [10.227, 4.294, 7.36], [6.672, 10.283, 8.738], [4.323, 9.249, 11.402], [2.731, 2.112, 13.288], [5.058, 1.201, 6.358], [8.728, 3.827, 13.371], [3.952, 9.093, 5.96], [10.04, 10.492, 9.859], [4.401, 7.62, 5.424], [2.312, 8.982, 6.001], [0.42, 6.954, 7.138], [2.281, 6.65, 13.58], [8.428, 6.353, 7.636], [4.322, 3.209, 9.814], [5.656, 6.439, 7.447], [9.699, 10.067, 12.45], [4.059, 3.789, 8.299], [2.905, 1.31, 11.915], [4.693, 4.415, 10.808], [7.094, 3.192, 9.488], [4.502, 2.638, 5.907], [7.608, 0.792, 7.839], [0.862, 3.185, 7.835], [8.03, 2.126, 8.71], [6.854, 7.375, 11.27], [6.363, 1.887, 16.144], [0.742, 4.874, 10.279], [9.959, 5.845, 7.877], [2.048, 3.235, 6.735], [8.344, 7.924, 11.634], [10.395, 0.1, 8.272], [6.842, 7.044, 9.679], [1.39, 3.783, 9.262], [3.802, 5.15, 6.103], [4.244, 9.673, 9.86], [3.062, 8.279, 11.709], [8.996, 0.065, 7.41], [3.424, 9.541, 17.45], [6.925, 5.191, 15.827], [0.916, 9.347, 8.011], [4.458, 4.08, 17.564], [5.722, 2.381, 9.676], [4.079, 0.148, 12.228], [6.688, 1.162, 6.523], [1.028, 4.416, 13.716], [2.917, 7.122, 7.619], [6.551, 6.099, 12.166], [3.828, 7.802, 19.927], [1.146, 8.899, 18.599], [7.064, 8.214, 19.577], [7.244, 0.284, 23.526], [7.894, 2.471, 17.417], [9.18, 8.374, 14.196], [9.174, 6.06, 21.885], [1.135, 6.366, 18.553], [6.732, 1.219, 18.523], [10.438, 4.02, 21.144], [7.466, 10.271, 14.538], [9.502, 10.347, 14.951], [9.649, 4.953, 14.814], [2.888, 7.275, 16.371], [3.421, 9.09, 15.473], [7.083, 5.497, 18.762], [0.66, 2.421, 20.198], [5.772, 5.86, 22.395], [10.742, 9.408, 16.315], [6.161, 2.167, 20.423], [5.979, 2.465, 13.079], [4.085, 9.452, 22.353], [7.549, 9.754, 18.554], [10.81, 6.008, 20.585], [8.111, 7.638, 21.179], [1.6, 0.837, 19.325], [8.416, 8.515, 17.115], [6.1, 9.66, 17.121], [7.156, 4.862, 23.369], [1.48, 0.605, 11.514], [0.876, 7.561, 21.649], [6.004, 9.903, 22.335], [2.788, 7.761, 18.307], [9.688, 7.661, 19.731], [7.918, 2.727, 21.436], [6.828, 5.973, 20.642], [6.666, 6.472, 16.907], [4.41, 2.73, 18.496], [2.496, 2.523, 21.27], [4.276, 5.262, 18.697], [3.248, 0.595, 21.098], [6.57, 7.931, 22.505], [9.945, 2.64, 18.429], [10.172, 7.745, 17.604], [6.03, 4.254, 17.08], [6.89, 0.316, 20.718], [5.13, 4.147, 21.372], [9.563, 1.909, 11.581], [4.018, 6.592, 22.897], [3.386, 4.17, 20.306], [1.691, 3.834, 19.006], [4.812, 0.629, 17.587], [9.053, 9.318, 21.796], [10.397, 0.852, 21.24], [1.823, 1.373, 16.467], [9.409, 2.447, 23.475], [2.047, 9.19, 14.002], [2.345, 5.686, 20.863], [4.965, 1.338, 21.922], [10.77, 4.543, 17.758], [9.119, 5.446, 18.613], [8.686, 0.976, 22.356], [4.426, 0.42, 19.527], [10.689, 9.417, 20.562], [8.811, 4.103, 22.57], [4.293, 0.408, 15.408], [9.489, 10.229, 18.96], [7.219, 3.569, 19.111], [2.968, 7.719, 21.653], [1.963, 9.65, 21.401], [0.514, 0.452, 17.688], [1.513, 2.438, 14.873], [10.385, 6.176, 16.306], [8.216, 4.113, 16.142], [5.945, 1.065, 14.448], [7.078, 8.161, 15.488], [4.926, 7.992, 14.829], [3.313, 2.186, 10.599], [5.655, 4.355, 12.575], [9.064, 0.961, 16.613], [5.798, 4.96, 14.659], [0.257, 3.649, 15.966], [3.933, 5.94, 15.072]]}, "run_times": ["melt and quench of 2 cells with the learned potential PET-MAD, 64 runs (155 atoms): 2,494 to 3,785 s each on 4 vCPUs (AMD EPYC, Intel Xeon).", "r²SCAN relaxation in VASP, 128 runs (155 atoms): 905 to 5,719 s each on 16 vCPUs (AMD EPYC, Intel Xeon).", "HSE06 single point in VASP, 4 runs (155 atoms): 1,157 to 1,692 s each on 16 vCPUs (AMD EPYC, Intel Xeon)."]}